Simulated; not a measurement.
{"formula": "Ni6SiTe2", "space_group": "I4mm", "property": "orbital make-up of the electronic states", "method": {"name": "r²SCAN, with Löwdin's projections of the states", "program": "our DFT code", "known_error": "In our tests on 61 crystals, our DFT code and VASP agreed within 0.05 eV on a centre and 1 point on a share nine times in ten, but another choice of orbitals often changes a share by 10 to 60% of itself, and typically moves a centre by 0.1 eV, or by 0.3 for an early metal's d and 0.7 for a metal's p."}, "notes": ["Our DFT code projects the states on free atoms' orbitals, made orthogonal by Löwdin's method, and our own script averages over energy, so counts and shares are approximate.", "A shell's centre is the mean energy of the middle 80% of its filled states, over all its element's atoms, and its marks are the means around their 10% and 90% points. Its count includes its share of the bonds, so a formally empty shell has one too.", "Energies are from the Fermi level, and states are counted down to −12 eV, or −17 for Si 3p, Te 5s and Te 5p. A shell may have gaps between its marks, so its centre is a mean and needn't be a level. Weight in a distant band can pull a mark far out, and the centre too.", "Densities of states are of both spins, and are converged to about 5%, except beside narrow peaks and in dips. Those at the Fermi level are averaged over about 0.1 eV, so beside a steep edge they take in its tail.", "The rest of the states lies in shells that aren't named, such as most elements' outer s, or in no orbital, as between the atoms. Most metals' empty p shells aren't projected on, so their neighbours' counts and shares take in part of that weight.", "These states are calculated without spin–orbit coupling, which would split Te 5p."], "caution": "The crystal's structure or ground state is in some doubt; see the notes after the results.", "structure": {"cell": {"a": 3.698, "c": 18.568}, "sites": [["Ni", "2a", 0, 0, 0], ["Ni", "2a", 0, 0, 0.3092], ["Ni", "4b", 0, 0.5, 0.0835], ["Ni", "4b", 0, 0.5, 0.4159], ["Si", "2a", 0, 0, 0.499], ["Te", "2a", 0, 0, 0.173], ["Te", "2a", 0, 0, 0.8195]], "relaxed_in": "r²SCAN", "starting_structure": "a calculated one, made by putting other elements into a structure from the Materials Project or the Crystallography Open Database and relaxing it with the learned potential PET-OMat"}, "values": {"filled_shells": {"Ni 3d": {"electrons_per_atom": 8.9, "centre_eV": -2.11, "lower_mark_eV": -4.1, "upper_mark_eV": -0.7}, "Si 3p": {"electrons_per_atom": 3.1, "centre_eV": -5.03, "lower_mark_eV": -7.1, "upper_mark_eV": -2.5}, "Te 5s": {"electrons_per_atom": 1.8, "centre_eV": -12.64, "lower_mark_eV": -13.8, "upper_mark_eV": -7.3}, "Te 5p": {"electrons_per_atom": 4.3, "centre_eV": -4.71, "lower_mark_eV": -7.1, "upper_mark_eV": -1.4}}, "states_at_the_fermi_level_per_eV_per_atom": 0.55, "mean_states_per_eV_per_atom_in_ranges_from_the_fermi_level": {"−1.5 to 0 eV": 1.41, "−0.3 to 0 eV": 0.52, "0 to 0.3 eV": 0.56, "0 to 1.5 eV": 0.47}, "shares_at_the_fermi_level_percent": {"Ni 3d": 70, "Te 5p": 17, "Si 3p": 6, "Te 5s": 1, "the rest": 7}, "states_at_the_fermi_level_per_eV_per_atom_of_its_element": {"Ni 3d": 0.58, "Si 3p": 0.28, "Te 5s": 0.021, "Te 5p": 0.41}}, "ground_state": {"method": "r²SCAN", "program": "our DFT code", "energy_above_hull_meV_per_atom": 54, "magnetic_order": "ferromagnetic", "kind_of_order_is_decided_in_this_method": false}, "notes_on_the_results": {"notes": ["Within 1.5 eV of the Fermi level the density of states, per eV and atom and averaged over about 0.1 eV, is highest (2.35) at the lower end of that range. Within 1.5 eV of the Fermi level it is lowest (0.29) at the upper end of that range.", "The remaining notes are on the crystal's structure and ground state.", "The magnetic order is undecided, since the lowest states are too close to rank with confidence. DFT often gives a metal weak moments that the real one lacks, so this one's may not be real."]}, "run_times": {"this_property": ["Our DFT code, r²SCAN single point with density of states (9 atoms, 10×10×10 k-mesh, 18×18×18 k-mesh for the density of states, spin-polarised): 2.8 min on 16 vCPUs (AMD EPYC)."]}}